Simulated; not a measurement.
{"fragment": "Cp", "formula": "C5H5", "covered_by": "Si*, 12 in the cell, or 8.8 a nm²", "abbreviations": {"Cp": "cyclopentadienyl, C5H5"}, "face": "C54-TiSi₂(111)", "about": "Part of a network of reactions for the thermal atomic layer deposition of TiSi2 on itself. The slab was cut from the crystal at rev-vdW-DF2's lattice (a = 4.805, b = 8.267, c = 8.541 Å), and is 6.9 Å thick, with its lowest 42% of atoms held and Si outermost. In rev-vdW-DF2 it had the lowest surface energy of 26 endings of 9 low-index faces that aren't polar, each in its smallest cell, at chemical potentials midway between those of the film's equilibria with its two neighbouring solids. In rev-vdW-DF2's tests of this slab with Cl, CO and an adatom, a finer k-mesh than the energies' moved an energy of adsorption by up to 0.01 eV (1.1%), a wider cell (where the site was the same) by 0.006 eV (0.5%), and more held layers by 0.04 eV (3.5%), where the percentages are of those energies' mean size. The film is taken to be this form of the crystal, though it may grow in another, or be amorphous.", "method": "Plane-wave PAW DFT in our DFT code. rev-vdW-DF2 made the structures and vibrations, from starts that learned potentials proposed, and r²SCAN+rVV10, optB88-vdW and RPBE are single points on those structures. optB88-vdW is close kin to rev-vdW-DF2, so their agreement shows little. RPBE has no dispersion, so it binds large fragments too weakly, to the slab and to each other. A star marks what is adsorbed. Energies are electronic, with no zero-point energy unless they say so. PET-MAD ran with D3 dispersion. The slab is Ti24Si48, with its lowest 30 atoms held, in a cell of 1.36 nm² by 25 Å, with a dipole correction. Its k-mesh is 2×2 shifted for structures and 3×3 for energies, which are extrapolated from a Gaussian smearing of 0.2 eV. Each energy had a search for lower electronic states. rev-vdW-DF2's also tested for a magnet, and the other methods have spin only where it found one. In a bond or a structure the slab's atoms are marked (s) and the layer's (l), and z is from the slab's highest atom under the layer alone. Atoms count as bonded within 1.22 times the sum of their covalent radii plus 0.1 Å, and hollows of different stacking aren't told apart. Wavenumbers are with the slab held still, so by the reduced mass the stretch of a bond to one of its atoms is too low, by up to about half where that atom is much the lighter. The layer is held still too, so the stretch of a heavy atom's bond to one of its light atoms can be several times too low. The layer serves as the surface. Its atoms stay near their places in the lowest arrangement found in which all touch the slab, and none of the slab's moves by over about 1.8 Å. Each energy is taken against that layer alone. Whatever the equation names is added to the whole layer. Whether such a layer would form, or last at a process's temperature, isn't tested here.", "the_layer_alone_in_rev-vdW-DF2": {"copies_by_their_bonds": {"Si to 4 Si and 2 Ti": 6, "Si to 2 Si and 1 Ti": 6}, "contacts_of_bonding_length_between_copies": {"Si–Si": 12}, "it_rebuilds_the_face": "It moves atoms of the slab by up to about 1.2 Å."}, "known_errors": ["Against 9 binding energies of H, O and small molecules on Ru, Rh and Ir, derived from measurements, the mean absolute error was 0.33 eV (29% of the mean size) in rev-vdW-DF2, 0.49 (43%) in r²SCAN+rVV10, 0.33 (29%) in optB88-vdW and 0.29 (25%) in RPBE. In rev-vdW-DF2, all of them were too strong. RPBE's error is mostly that of NH₃ and two alkanes, which it binds too weakly or not at all. In rev-vdW-DF2, 7 differences between them of over 0.2 eV (0.61 on average) were 25% off, and 100% had the right sign. So rev-vdW-DF2 missed our pass mark (0.2 eV and 25%, with differences under 50% off and 85% right in sign). Trends between faces are barely tested. No measured case had a halogen, a precursor or a large ligand, or was on Mo or a compound.", "That check is of clean faces. Among spectators only two values were checked, water's binding among O on Ru and CO's barrier to burning among O on Rh (with 0.44 of a layer, against the measured 0.5), and the mean absolute error was 0.18 eV (20% of the mean size) in rev-vdW-DF2, 0.33 (37%) in r²SCAN+rVV10, 0.18 (21%) in optB88-vdW and 0.27 (30%) in RPBE. These are too few for a pass.", "A lower arrangement may exist. A fragment that is no step's reactant has seldom had such a start.", "Of 161 random states and tops on covered faces, a search twice as long from another seed found one lower by over 0.1 eV for 29 (18%), by 1.12 eV at most, and only a higher one for 25. It found one for 1 of the 2 that had none.", "In 14 random cases with no spin in the narrower cells, VASP's r²SCAN+rVV10 gave the saddles' heights over their two ends within 0.008 eV of this program's on average (1.0% of their mean size), and 0.04 eV at worst."], "search": "The learned potential PET-MAD relaxed 112 starts, and then 96 changes to the lowest. Another learned potential relaxed the lowest again, with more starts. DFT relaxed 2 of the proposed structures.", "reaction": "5 CH4(g) → (Cp)* + 7.5 H2(g)", "its_energy_eV": {"covered": {"rev-vdW-DF2": 5.45, "r²SCAN+rVV10": 6.03, "optB88-vdW": 5.45, "RPBE": 7.1, "range": "1.65 eV, 27% of their mean size (0.58 eV without RPBE)", "signs": "agree"}, "clean": {"rev-vdW-DF2": 5.29, "r²SCAN+rVV10": 6.04, "optB88-vdW": 5.14, "RPBE": 6.63}}, "rise_from_the_clean_face_eV": {"rev-vdW-DF2": 0.16, "r²SCAN+rVV10": -0.01, "optB88-vdW": 0.31, "RPBE": 0.47, "range": "0.48 eV, 202% of their mean size (0.32 eV without RPBE)", "signs": "too near zero to tell"}, "in_rev-vdW-DF2": {"bonded": "C to 1 Si (×3)", "bonded_on_the_clean_face": "C to 1 Ti (×5)", "bonds_to_the_slab_Å": {"C1–Si(l)": [1.92], "C3–Si(s)": [2.01], "C9–Si(l)": [1.92]}, "own_bonds_Å": {"C1–C3": 1.54, "C3–C5": 1.49, "C5–C7": 1.35, "C1–C9": 1.56, "C7–C9": 1.5}, "bader_charge_e": -1.68, "bader_charges_e": {"C1": -0.62, "C3": -0.52, "C5": -0.05, "C7": -0.04, "C9": -0.6}, "work_function_eV": {"the_layer_alone": 5.03, "with_it": 4.59}, "structure_Å": "C1 0.00 0.00 2.11; H2 -0.12 -0.84 2.81; C3 -1.24 0.92 2.13; H4 -2.09 0.45 2.64; C5 -0.76 2.14 2.84; H6 -1.44 2.95 3.15; C7 0.56 2.13 3.06; H8 1.13 2.93 3.55; C9 1.21 0.89 2.52; H10 1.87 0.39 3.25; Si(l) 0.11 -0.69 0.32; Si(s) -1.93 1.19 0.26; Si(l) 2.21 1.17 0.91"}, "doubts": ["Some of these results are doubtful; see the notes after them."], "notes_on_the_results": {"doubts": ["(Cp)* on the clean face moves an atom of the slab by 1.39 Å, so it doesn't simply lie on the face as that was cut."]}, "run_times": ["a search for a fragment's layers with the learned potential PET-MAD (102 atoms): 2,171 s on 16 vCPUs (AMD EPYC).", "anneals by molecular dynamics, and relaxations with a learned potential, and not DFT (84 atoms): 143 s on one shared H100.", "relaxations with a learned potential, and not DFT, 2 runs (84 to 94 atoms): 1 to 14 s each on one shared H100.", "rev-vdW-DF2 relaxation of a slab in our DFT code, 5 runs (84 to 94 atoms): 60 to 138 s each on 16 vCPUs (AMD EPYC, Intel Xeon).", "rev-vdW-DF2 single point on a slab in our DFT code, with a search for lower electronic states, 4 runs (84 to 94 atoms): 19 to 446 s each on 16 vCPUs (AMD EPYC).", "a search for a fragment's poses with the learned potential PET-MAD (94 atoms): 869 s on 16 vCPUs (Intel Xeon).", "r²SCAN+rVV10 single point on a slab in our DFT code, with a search for lower electronic states, 2 runs (84 to 94 atoms): 125 to 310 s each on 16 vCPUs (AMD EPYC, Intel Xeon).", "optB88-vdW single point on a slab in our DFT code, with a search for lower electronic states, 2 runs (84 to 94 atoms): 71 to 130 s each on 16 vCPUs (Intel Xeon).", "RPBE single point on a slab in our DFT code, with a search for lower electronic states, 2 runs (84 to 94 atoms): 52 to 77 s each on 16 vCPUs (Intel Xeon).", "rev-vdW-DF2 force constants of an adsorbate by finite differences in our DFT code, 2 runs (94 atoms): 371 to 1,050 s each on 16 vCPUs (AMD EPYC, Intel Xeon)."]}